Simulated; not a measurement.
{"formula": "Ca2Cu5Au5", "space_group": "Pmmm", "property": "relaxed structure and formation energy", "method": {"name": "r²SCAN", "program": "our DFT code", "known_error": "On alloys and other crystals with few anions or none in our tests, it missed measured formation enthalpies by 0.05 eV per atom and volumes by 1.5% on average. Its competing phases and elements may have used any of our builds. Put on one zero, their energies agreed within 0.13 meV per atom in nine of ten, but about one magnetic run in fifty ended in another state."}, "notes": ["A learned potential took the relaxation's first steps, and DFT finished it. No distortion of lower symmetry was looked for, except any that an order of spins or orbitals brings, so the crystal may be unstable against one.", "The values with spin–orbit coupling rest on a further run, with no atom moved. All the others leave it out. In our tests on six compounds, our DFT code and VASP differed by 0.01 eV per atom on average in the coupling's effect on the formation energy.", "The hull is built from a list of measured and predicted phases of these elements, in the same method. Most of those were relaxed by a learned potential and then loosely by DFT, which in a few left the potential's cell as it was.", "In our tests the cohesive energies of 22 transition metals missed by 0.4 eV per atom on average, and a compound carries its elements' errors in proportion.", "The states at the Fermi level are averaged over about 0.1 eV.", "A label such as Ca1 counts that element's sites, in the structure's order.", "The formation energy is relative to fcc Ca, fcc Cu and fcc Au.", "Our list of phases has no other structure of this formula, so none was compared."], "structure": {"cell": {"a": 4.351, "b": 5.177, "c": 9.354}, "sites": [["Ca", "1a", 0, 0, 0], ["Ca", "1g", 0, 0.5, 0.5], ["Cu", "1d", 0.5, 0, 0.5], ["Cu", "4v", 0.5, 0.2489, 0.2598], ["Au", "1f", 0.5, 0.5, 0], ["Au", "2q", 0, 0, 0.3352], ["Au", "2r", 0, 0.5, 0.1834]], "relaxed_in": "r²SCAN", "before_relaxation": {"source": "a calculated one from the Alexandria database", "space_group": "Pmmm", "cell": {"a": 4.395, "b": 5.222, "c": 9.532}, "sites": [["Ca", "1a", 0, 0, 0], ["Ca", "1g", 0, 0.5, 0.5], ["Cu", "1d", 0.5, 0, 0.5], ["Cu", "4v", 0.5, 0.2491, 0.2596], ["Au", "1f", 0.5, 0.5, 0], ["Au", "2q", 0, 0, 0.3358], ["Au", "2r", 0, 0.5, 0.1831]]}}, "values": {"formation_energy_eV_per_atom": -0.369, "energy_above_hull_meV_per_atom": 28, "cohesive_energy_eV_per_atom": 3.76, "band_gap_eV": 0.0, "states_at_fermi_level_per_eV_per_atom": 0.34, "unenhanced_sommerfeld_coefficient_mJ_per_K2_per_mol_of_atoms": 0.81, "density_g_per_cm3": 10.9, "volume_Å3_per_atom": 17.56, "magnetic_order": "none", "formation_energy_with_spin_orbit_eV_per_atom": -0.382, "band_gap_with_spin_orbit_eV": 0.0, "states_at_fermi_level_with_spin_orbit_per_eV_per_atom": 0.35, "dimensions_of_bonding": 3, "is_polar": false, "nearest_neighbours_Å": {"Cu–Cu": 2.58, "Cu–Au": 2.63, "Ca–Au": 2.96}, "neighbours": {"Ca1": "10 Au (4 at 3.11, 2 at 3.14 and 4 at 3.38 Å) and 8 Cu at 3.51 Å", "Ca2": "6 Au (2 at 2.96 and 4 at 3.01 Å) and 12 Cu (4 at 3.38 and 8 at 3.39 Å)", "Cu1": "4 Cu at 2.59 Å, 4 Au at 2.67 Å and 4 Ca at 3.38 Å [distorted icosahedron]", "Cu2": "3 Cu (1 at 2.58, 1 at 2.59 and 1 at 2.60 Å), 5 Au (4 at 2.63 and 1 at 2.76 Å) and 4 Ca (2 at 3.39 and 2 at 3.51 Å) [distorted icosahedron]", "Au1": "4 Cu at 2.76 Å, 4 Au at 2.77 Å and 4 Ca at 3.38 Å [distorted icosahedron]", "Au2": "6 Cu (4 at 2.63 and 2 at 2.67 Å), 3 Au (2 at 2.95 and 1 at 3.08 Å) and 3 Ca (2 at 3.01 and 1 at 3.14 Å)", "Au3": "4 Cu at 2.63 Å, 4 Au (2 at 2.77 and 2 at 2.95 Å) and 3 Ca (1 at 2.96 and 2 at 3.11 Å)"}, "lowest_mixture_of_other_formulas": [{"formula": "Cu", "share_of_atoms": 0.417}, {"formula": "CaAu2", "space_group": "Imma", "share_of_atoms": 0.333, "formation_energy_eV_per_atom": -0.763, "structure_is_from": "the Materials Project"}, {"formula": "Ca2Au7", "space_group": "Cmcm", "share_of_atoms": 0.25, "formation_energy_eV_per_atom": -0.571, "structure_is_by_analogy": true}], "energy_above_that_mixture_meV_per_atom": 28}, "notes_on_the_results": {"notes": ["No lower state came from starting with parallel spins."]}, "run_times": {"relaxation_and_ground_state": ["The learned potential PET-MAD, first guess at the structure, which DFT may not use (12 atoms): 11 s on 4 vCPUs (AMD EPYC).", "Our DFT code, r²SCAN single point, 4 runs (12 atoms): from 10 s (168 k-points, light settings) to 22 s (48 k-points, spin-polarised) on 4 vCPUs, summing to 66 s.", "Our DFT code, r²SCAN single point (12 atoms, 432 k-points): 15 s on 16 vCPUs (Intel Xeon).", "Our DFT code, r²SCAN relaxation (12 atoms, 180 k-points, 5 steps): 15 s on 16 vCPUs (Intel Xeon).", "Our DFT code, r²SCAN single point with band energies (12 atoms, 210 k-points, bands at 210 k-points): 13 s on 16 vCPUs (Intel Xeon).", "Our DFT code, r²SCAN single point with density of states (12 atoms, 108 k-points, 864-point k-mesh for the density of states): 19 s on 16 vCPUs (Intel Xeon).", "Our DFT code, r²SCAN+SOC single point with density of states (12 atoms, 108 k-points, 864-point k-mesh for the density of states): 47 s on 16 vCPUs (Intel Xeon).", "Together these used 34 vCPU-minutes."]}}